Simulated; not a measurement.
{"formula": "Rb2CrCl5", "space_group": "P4/mmm", "property": "relaxed structure and formation energy", "method": {"name": "r²SCAN+U+rVV10 (U = 1 eV on Cr)", "program": "dft", "known_error": "On oxides and halides with a U in our tests, it missed measured formation enthalpies by 0.03 eV per atom and volumes by 2% on average. Its competing phases and elements may have used any of our builds. Put on one zero, their energies agreed within 0.13 meV per atom in nine of ten, but about one magnetic run in fifty ended in another state."}, "notes": ["A learned potential took the relaxation's first steps, and DFT finished it. No distortion of lower symmetry was looked for, except any that an order of spins or orbitals brings, so the crystal may be unstable against one.", "The hull is built from a list of measured and predicted phases of these elements, in the same method. Most of those were relaxed by a learned potential and then loosely by DFT, which in a few left the potential's cell as it was.", "The energies of the metals with a U, and of O₂, F₂ and Cl₂, each have a shift that is fitted to measured formation enthalpies.", "A label such as Cl1 counts that element's sites, in the structure's order.", "The formation energy is relative to bcc Rb, Cr's fitted energy and Cl₂'s fitted energy.", "Our list of phases has no other structure of this formula, so none was compared.", "Its gap is called direct or indirect in the zone of the magnetic cell, which is twice as large as the crystal's primitive cell and folds its bands.", "In our tests on five chlorides and bromides, the gap in r²SCAN with a U was up to 1.5 eV too narrow.", "r²SCAN+U+rVV10 can choose the wrong magnetic order, or give one to a crystal that really has none."], "values": {"formation_energy_eV_per_atom": -1.858, "energy_above_hull_meV_per_atom": 36, "band_gap_eV": 1.86, "gap_is_direct": false, "least_direct_gap_eV": 1.89, "density_g_per_cm3": 2.85, "volume_Å3_per_atom": 29.14, "magnetic_order": "antiferromagnetic", "kind_of_order_is_decided_in_this_method": true, "net_moment_μB_per_formula_unit": 0.0, "dimensions_of_bonding": 3, "is_polar": false, "nearest_neighbours_Å": {"Cr–Cl": 2.34, "Rb–Cl": 3.43}, "neighbours": {"Rb": "10 Cl (8 at 3.43 and 2 at 3.50 Å)", "Cr": "6 Cl (4 at 2.34 and 2 at 2.37 Å) [CrCl₆ octahedron]", "Cl1": "2 Cr at 2.37 Å (180° apart) and 4 Rb at 3.50 Å", "Cl2": "1 Cr at 2.34 Å and 4 Rb at 3.43 Å"}, "lowest_mixture_of_other_formulas": [{"formula": "Rb3Cr2Cl9", "space_group": "P6_3/mmc", "share_of_atoms": 0.875, "formation_energy_eV_per_atom": -1.846, "structure_is_by_analogy": true}, {"formula": "RbCl", "space_group": "Pm-3m", "share_of_atoms": 0.125, "formation_energy_eV_per_atom": -2.226, "structure_is_from": "the Materials Project"}], "energy_above_that_mixture_meV_per_atom": 36}, "structure": {"cell": {"a": 7.01, "c": 4.745}, "sites": [["Rb", "2e", 0, 0.5, 0.5], ["Cr", "1a", 0, 0, 0], ["Cl", "1b", 0, 0, 0.5], ["Cl", "4j", 0.2366, 0.2366, 0]], "relaxed_in": "r²SCAN+U+rVV10 (U = 1 eV on Cr)", "before_relaxation": {"source": "a guess, made by putting other elements into a structure that a learned potential had relaxed, and scaling its cell", "space_group": "P4/mmm", "cell": {"a": 7.122, "c": 5.055}, "sites": [["Rb", "2e", 0, 0.5, 0.5], ["Cr", "1a", 0, 0, 0], ["Cl", "1b", 0, 0, 0.5], ["Cl", "4j", 0.2305, 0.2305, 0]]}}, "notes_on_the_results": {"notes": ["Through its 6 Cl, Cr shares corners with 2 Cr (Cr–Cl–Cr 180°). That count leaves out Rb.", "The RbCl in the mixture lies 5 meV per atom below its usual form, which is in space group Fm-3m (COD 9009736).", "Occupations of the d shells' natural orbitals, out of 1 for each spin, with U = 1 eV on Cr: Cr, majority 0.99 × 3, 0.41, 0.32 and minority 0.28, 0.22, 0.09 × 3."]}, "run_times": {"relaxation_and_ground_state": ["The learned potential PET-OMat, first guess at the structure, which DFT may not use (8 atoms): 9 s on 4 vCPUs (AMD EPYC).", "r²SCAN+U+rVV10 single point, 11 runs: from 6 s (8 atoms, 24 k-points, light settings) to 24 s (16 atoms, 16 k-points, spin-polarised, light settings) on 4 vCPUs (Intel Xeon), summing to 2.8 min.", "r²SCAN+U+rVV10 single point (16 atoms, 96 k-points, spin-polarised): 14 s on 16 vCPUs (Intel Xeon).", "r²SCAN+U+rVV10 relaxation (8 atoms, 48 k-points, spin-polarised, 5 steps): 17 s on 4 vCPUs (Intel Xeon).", "r²SCAN+U+rVV10 single point with band energies, 2 runs (16 atoms, 96 k-points, spin-polarised): 12 s (bands at 38 k-points) and 21 s (bands at 20 k-points) on 16 vCPUs.", "Together these used 25 vCPU-minutes."]}}